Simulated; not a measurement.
{"property": "capture of carriers at a defect's level", "host": "monoclinic HfO₂", "formula": "HfO2", "space_group": "P2_1/c", "defect": "Y on a site of Hf next to a vacancy of O", "symbol": "Y_Hf–v_O", "level": "(0/-1)", "lies_on": "site 2 of O's 2 kinds (3 Hf at a mean 2.08 Å in the crystal)", "series": ["Capture at the levels of Y_Hf–v_O in monoclinic HfO₂", "Capture at the (0/-1) level of Y_Hf in monoclinic HfO₂, alone and with a neighbouring defect", "Capture at the (0/-1) level of v_O in monoclinic HfO₂, alone and with a neighbouring defect"], "method": "Every value is calculated by DFT, and not measured, in our plane-wave PAW DFT code. Each is under its method's name: the screened hybrid HSE06; DD-r²SCAN, which is r²SCAN with a share of 1/ε∞ = 0.22 of unscreened exact exchange; the middle-range hybrid HISS; or plain r²SCAN, whose gap is too narrow. The cell has 144 sites, on r²SCAN's lattice, with one mean-value k-point and smooth cutoffs centred on 510 eV (HSE06 and HISS) and 540 eV (DD-r²SCAN and r²SCAN). Each charge's start came from a search of many sites, shapes and spins in r²SCAN and HSE06, on an earlier build. HSE06 relaxed those starts. To find two states that a downhill path joins, one charge's structure is then given the other charge and relaxed. Each method relaxed both states at those spins, and followed each along the line through the minima, with closed shells kept unpolarised. Lower electronic states were searched for at both minima's structures, and not at the other points. The points take a looser SCF tolerance than the default, which moved a test's energy by under 0.2 meV. Where the carrier leaves its orbital on the defect, the difference of the two curves is extended as a straight line. Levels have Kumagai and Oba's correction (Phys. Rev. B 89, 195205), and count from that method's own band edges. The ions beyond the cell are added, as a second vibration that a point charge displaces, to the relaxation energies, Huang–Rhys factors, light, barriers and cross-sections. Cross-sections follow Alkauskas, Yan and Van de Walle (Phys. Rev. B 90, 075202), on each method's anharmonic curves. All take HSE06's electron–phonon coupling with the bands within 26 meV of the edge, uncorrected for the cell's charge, and a point charge's Sommerfeld factor at HSE06's harmonic mean mass. That analysis is by our own code. There is no spin–orbit coupling, dispersion term, vibrational entropy or narrowing of the gap by vibrations.", "lab_check": {"result": "This kind missed most of the marks that were set before it was compared with measurements. Only its levels passed. The figures are HSE06's, mostly for Si, Ge and GaN, and no gate oxide or silicon nitride was checked.", "levels": "Passed in HSE06 and DD-r²SCAN, and missed in the other two. 55 of 57 were found, and missed by 0.13 eV on average (10% of the gap), and by up to 0.67. DD-r²SCAN's missed by 0.13, HISS's by 0.18 and r²SCAN's by 0.28. Differences within a host missed by 0.14 eV, which is 90% of their mean size, though those over 0.2 eV had the right sign in 93% of pairs. The only three in oxides (Ga₂O₃ and ZnO) were all about 0.4 eV too shallow (34 to 71% of their depth). HSE06's gaps of GaN and AlN are 8% too narrow, and the other hybrids' 5 to 16% too wide. Oxides' gaps may be further off.", "relaxation_energies": "Missed. 20 were too large by 0.17 eV on average (53% of the measured mean), as an offset and not a factor, and the other hybrids' were larger still. In GaN about 0.07 eV of that comes from how the measured ones are defined. Changes within a host were good to 28%, and those over 0.1 eV had the right sign in 96% of pairs. Ten phonon energies were 37% too low, largely as they leave out the ions beyond the cell.", "light": "Missed. All 16 energies were too low, by 0.45 eV on average (17%; DD-r²SCAN's missed by 12% and HISS's by 11%) and by up to 1.3 in ZnO, though changes over 0.2 eV within a host all had the right sign. Ten widths in GaN were within 11% on average, but their order was unreliable.", "cross_sections": "Missed badly. 30 of 44 got a value. The 16 that release under three times their relaxation energy were off by a median factor of 10, and by up to 10⁵. The other 14 were off by a median factor of about 6,000, and by up to 10¹⁰ or more, nearly all too low, as were all 7 at attractive centres.", "barriers": "Missed. The cross-sections' own had a value for only 11, which missed by 0.02 eV on average, or as much as their size. Of the 16 classical barriers on the curves, 8 were under 0.1 eV, and the rest were 0.12 to 2.3 eV. So a high barrier or a small cross-section here doesn't show that the real capture is slow."}, "known_error": "A random sample, of 69 levels of 25 defects, was repeated in HSE06 in a cell about twice as large, at one k-point. In gaps over 2 eV the levels moved by 0.3% of the gap on average, the relaxation energies by 1.5% of their mean and the barriers by 5% of theirs. In narrower gaps those were 1.3%, 7% and 27%, the last mostly in a few cases. Cross-sections typically moved under twofold, but at worst by over 10⁵ (in Ge). By the later, fuller set of those repeats, about one in nine distances between the minima, and one in seven Huang–Rhys factors, moved by 10% or more. Searching 26 crossings in all coordinates changed their barriers by about 20% of their mean, and lowered 5 by over 0.1 eV. In a small cell, VASP's HSE06 repeated 172 sums of the two relaxation energies to 0.3% of their mean in the wider gaps, and to 0.5% in the narrower. In one more it ended in another electronic state, and was 55% higher. A barrier that rests on an extended curve is rough. Searching 61 defects again, with three times the random moves, found a lower state at 7 of their 183 stable charges (4%).", "definitions": "Q is the mass-weighted distance along the straight line from the higher charge's minimum (x = 0) to the lower's (x = 1). A charge's relaxation energy is its energy at the other's structure above its own minimum. Its phonon energy is from the cell's curvature along Q about that minimum, and its Huang–Rhys factor counts the phonons in its relaxation. A barrier on the curves is the least classical energy at which the two states meet, with the carrier at its band's edge. Tunnelling or a crossing off the line can make a real activation energy far lower, and a repulsive centre's field adds to it. Marcus's is (released − λ)²/4λ, for the mean relaxation energy λ, where the two are within twofold. A capture is inverted if it releases more than the final charge's relaxation energy. Light's energies are vertical ones, between the level and that band's edge. They're given where they lie in the gap and both charges keep the carrier on the defect, and don't show that it glows. A width is at half height, for a Gaussian. It takes one vibration along the line for all those in the cell, and so is narrower than they would give wherever soft and stiff ones both take part. A cross-section is for direct capture by many phonons alone, into one final structure, and is the coefficient over √(3kT/m), with the density-of-states mass. It leaves out capture through excited or hydrogen-like states, other vibrations, Auger capture and light, so a real one can be far larger. The carrier is taken to be in its band, though many oxides trap holes by themselves. A host's atom between the sites, with an empty site beside it, has sometimes just swung aside by about 1 Å, with its bonds whole. A small v is a vacancy.", "notes_with_values_in_HSE06_unless_they_name_another_method": ["In this host HSE06 traps a hole with no defect, about 0.11 eV from its band's edge. So a defect binds one only by as much as its level is deeper than that."], "band_gap_eV": {"HSE06": 5.72, "DD-r²SCAN": 6.58, "HISS": 6.58, "r²SCAN": 4.59}, "level_above_valence_band_eV": {"HSE06": 4.54, "DD-r²SCAN": 5.05, "HISS": 5.19, "r²SCAN": 3.79}, "distance_between_the_minima_u½Å": {"HSE06": 2.7, "DD-r²SCAN": 2.68, "HISS": 2.73, "r²SCAN": 2.61}, "longest_move_of_an_atom_Å": {"HSE06": 0.13, "DD-r²SCAN": 0.13, "HISS": 0.13, "r²SCAN": 0.13}, "part_of_each_relaxation_energy_from_ions_beyond_the_cell_eV": 0.28, "states": [{"charge": 0, "net_spin_μB": 1, "structure_in_HSE06": "One Y lies on a 7-fold site of Hf, with 6 O at 2.14 to 2.29 Å. A 3-fold site of O is empty, 2.07 Å from the Y.", "relaxation_energy_eV": {"HSE06": 0.95, "DD-r²SCAN": 0.97, "HISS": 1.02, "r²SCAN": 0.89}, "phonon_energy_meV": {"HSE06": 28, "DD-r²SCAN": 29, "HISS": 29, "r²SCAN": 27}, "Huang_Rhys_factor": {"HSE06": 27.0, "DD-r²SCAN": 28.0, "HISS": 29.0, "r²SCAN": 25.0}}, {"charge": -1, "net_spin_μB": 0, "structure_in_HSE06": "One Y lies on a 7-fold site of Hf, with 6 O at 2.15 to 2.39 Å. A 3-fold site of O is empty, 1.97 Å from the Y.", "relaxation_energy_eV": {"HSE06": 0.9, "DD-r²SCAN": 0.92, "HISS": 0.97, "r²SCAN": 0.83}, "phonon_energy_meV": {"HSE06": 27, "DD-r²SCAN": 28, "HISS": 28, "r²SCAN": 26}, "Huang_Rhys_factor": {"HSE06": 26.0, "DD-r²SCAN": 27.0, "HISS": 28.0, "r²SCAN": 24.0}}], "electron_capture": {"reaction": "Y_Hf–v_O(0) + e⁻ → Y_Hf–v_O(-1)", "centre": "neutral", "energy_released_eV": {"HSE06": 1.17, "DD-r²SCAN": 1.53, "HISS": 1.38, "r²SCAN": 0.8}, "barrier_on_the_curves_eV": {"HSE06": 0.02, "HISS": 0.05, "r²SCAN": 0.0}, "Marcus's_barrier_eV": {"HSE06": 0.02, "DD-r²SCAN": 0.09, "HISS": 0.04, "r²SCAN": 0.0}, "emitted_light_eV": {"HSE06": 0.27, "DD-r²SCAN": 0.61, "HISS": 0.42}, "its_width_at_0_K_eV": {"DD-r²SCAN": 0.47}, "absorbed_light_that_frees_the_carrier_eV": {"HSE06": 2.13, "DD-r²SCAN": 2.5, "HISS": 2.4, "r²SCAN": 1.68}, "doubts_on_the_cross_section": "The coupling along the line is very weak, as it is where symmetry forbids it, so other vibrations, or a band just past the edge, may carry the capture. With the coupling at Y_Hf–v_O(0) instead, HSE06 gives 1.2e-21 cm².", "direct_multiphonon_cross_section_at_300_K_cm²": {"HSE06": 1.8e-16, "DD-r²SCAN": 2.1e-17, "HISS": 9e-17, "r²SCAN": 2.9e-16}, "its_range_among_the_hybrids_in_decades": 0.9, "in_HSE06": {"coupling_eV_per_u½Å": 0.0037, "coupling_taken_at": "Y_Hf–v_O(-1)", "Sommerfeld_factor_at_300_K": 1.0, "coefficient_at_300_K_cm³_per_s": 1.7e-09, "cross_section_cm²": {"150 K": 2.2e-16, "450 K": 1.6e-16}, "its_activation_energy_near_300_K_eV": -0.01}}, "hole_capture": {"reaction": "Y_Hf–v_O(-1) + h⁺ → Y_Hf–v_O(0)", "centre": "attractive", "energy_released_eV": {"HSE06": 4.54, "DD-r²SCAN": 5.05, "HISS": 5.19, "r²SCAN": 3.79}, "barrier_on_the_curves_eV": {"HSE06": "over 2.5", "DD-r²SCAN": "over 2.5", "HISS": "over 2.5"}, "Marcus's_barrier_eV": {"HSE06": "over 2.5", "DD-r²SCAN": "over 2.5", "HISS": "over 2.5", "r²SCAN": "over 2.5"}, "emitted_light_eV": {"HSE06": 3.59, "DD-r²SCAN": 4.08, "HISS": 4.17, "r²SCAN": 2.9}, "its_width_at_0_K_eV": {"HSE06": 0.48, "DD-r²SCAN": 0.49, "HISS": 0.5, "r²SCAN": 0.47}, "absorbed_light_that_frees_the_carrier_eV": {"HSE06": 5.45, "DD-r²SCAN": 5.97, "HISS": 6.16}, "doubts_on_the_cross_section": "In HSE06 the capture releases over three times its relaxation energy, where one vibration gives far too little, and other routes usually take over. The coupling along the line is very weak, as it is where symmetry forbids it, so other vibrations, or a band just past the edge, may carry the capture. An attractive centre often captures much faster through its hydrogen-like states.", "direct_multiphonon_cross_section_at_300_K_cm²": {"HSE06": "under 1e-24", "DD-r²SCAN": "under 1e-24", "HISS": "under 1e-24", "r²SCAN": "under 1e-24"}, "in_HSE06": {"coupling_eV_per_u½Å": 0.0035, "coupling_taken_at": "Y_Hf–v_O(0)", "Sommerfeld_factor_at_300_K": 15.0}}, "agreement_between_methods": {"the_level_lies": {"in the gap's upper half": "HSE06, DD-r²SCAN, HISS and r²SCAN"}, "the_lower_barrier_on_the_curves_is": {"the electron's": "HSE06, DD-r²SCAN, HISS and r²SCAN"}, "the_electron's_capture_is": {"inverted": "HSE06, DD-r²SCAN and HISS", "not inverted": "r²SCAN"}, "the_hole's_capture_is": {"inverted": "HSE06, DD-r²SCAN, HISS and r²SCAN"}, "range_of_λ_among_the_hybrids_as_percent_of_its_mean": 7}, "atoms_in_HSE06": {"orbital_that_takes_the_carrier": "By Löwdin's projections at x = 0.5 and one k-point, which can make like atoms differ, it has 32% on Hf1 (mostly d), 27% on Hf2 (mostly d) and 20% on Y1 (mostly d), and 3% on the half of the atoms that is furthest from the defect.", "bonds_and_near_distances_that_change_most_Å_from_0_to_-1": ["Hf1–Y1 4.022 → 3.805", "Hf2–Hf1 3.446 → 3.262", "Hf2–Y1 3.526 → 3.370", "Hf1–O12 2.192 → 2.311", "O5–Y1 2.285 → 2.390", "Hf1–O10 2.089 → 2.184", "Hf2–O13 2.072 → 2.152", "Hf2–O11 2.219 → 2.287", "Hf3–O4 2.188 → 2.140"], "shortest_distances_between_a_vacancy's_neighbours_Å": ["Hf–Hf 3.45 → 3.26 (3.31 in the perfect crystal)", "Hf–Y 3.53 → 3.37 (3.41 in the perfect crystal)", "Hf–Y 4.02 → 3.81 (3.91 in the perfect crystal)"], "columns": "atom | place at x = 0, in Å from the defect's middle | move to x = 1, in Å | moments at x = 0 and 1, in μB | Bader charges likewise", "nearest_atoms": ["Y1 | -0.59 -0.78 0.35 | 0.06 0.07 -0.04 | 0.18 0.00 | 2.19 2.13", "Hf1 | 2.39 1.89 -0.07 | -0.12 -0.06 -0.03 | 0.31 0.00 | 2.41 2.16", "O1 | 1.28 -1.79 0.64 | -0.02 -0.05 0.04 | 0.01 0.00 | -1.38 -1.38", "O2 | -1.30 -2.28 -1.13 | 0.02 0.01 0.00 | 0.00 0.00 | -1.41 -1.41", "O3 | 0.25 0.02 2.26 | -0.02 -0.04 0.05 | 0.01 0.00 | -1.38 -1.38", "Hf2 | -0.18 1.48 -2.33 | 0.04 -0.04 0.07 | 0.24 0.00 | 2.53 2.24", "O4 | -1.65 0.36 -1.32 | -0.07 -0.01 -0.02 | 0.03 0.00 | -1.44 -1.44", "O5 | -1.72 -2.33 1.58 | 0.00 -0.01 0.00 | 0.01 0.00 | -1.41 -1.41", "O6 | -2.22 0.43 1.40 | 0.01 0.00 0.00 | 0.00 0.00 | -1.42 -1.42", "O7 | 1.55 2.48 -1.92 | 0.01 0.02 -0.05 | 0.03 0.00 | -1.39 -1.38", "O8 | 1.00 -0.08 -2.91 | 0.01 -0.01 -0.04 | 0.02 0.00 | -1.38 -1.38", "O9 | 1.10 3.28 0.66 | 0.02 0.06 -0.02 | 0.01 0.00 | -1.37 -1.38", "Hf3 | -2.37 -1.17 -2.69 | 0.00 0.01 0.00 | 0.01 0.00 | 2.77 2.77", "O10 | 3.88 2.98 -1.05 | -0.01 -0.01 -0.01 | 0.01 0.00 | -1.40 -1.41", "O11 | -1.28 0.39 -3.92 | -0.01 -0.02 -0.01 | 0.00 0.00 | -1.41 -1.41", "O12 | 3.45 2.91 1.55 | -0.01 0.00 0.02 | 0.01 0.00 | -1.41 -1.41", "O13 | -0.81 2.91 -3.68 | 0.00 0.01 0.01 | 0.01 0.00 | -1.40 -1.41"]}, "curves_in_HSE06": {"columns": "x | Q in u½Å | the cell's energy in eV above its own minimum, of Y_Hf–v_O(0) | of Y_Hf–v_O(-1). Brackets mark a point that the curve leaves out, as one charge's electrons are changing their state there or before it, and a dash one that wasn't obtained.", "points": ["-1.93 | -5.20 | 2.578 | –", "-1.42 | -3.83 | 1.402 | (3.083)", "-0.94 | -2.52 | 0.604 | (2.171)", "-0.46 | -1.23 | 0.142 | 1.280", "0.00 | 0.00 | 0.000 | 0.617", "0.25 | 0.67 | 0.042 | 0.350", "0.50 | 1.35 | 0.169 | 0.157", "0.75 | 2.02 | 0.378 | 0.039", "1.00 | 2.70 | 0.670 | 0.000", "1.47 | 3.97 | 1.442 | 0.144", "1.96 | 5.28 | 2.553 | 0.606", "2.95 | 7.97 | 5.803 | 2.609"]}, "host_crystal": {"primitive_cell_Å": ["5.1136 0.0000 -0.0068", "0.0000 5.1816 0.0000", "-0.8647 0.0000 5.2237"], "supercell_matrix": [[-1, 2, -1], [1, 2, 1], [2, -1, -1]], "nearest_image_Å": 12.4, "means_over_directions_in_r²SCAN": {"optical_permittivity": 4.55, "static_permittivity": 17.6, "mean_longitudinal_optical_phonon_meV": 83}, "masses_of_one_band_and_valley_in_HSE06": {"electron": {"density_of_states": 1.6, "harmonic_mean": 1.3}, "hole": {"density_of_states": 3.1, "harmonic_mean": 2.7}}}, "run_times": ["HSE06 relaxation and search for lower electronic states in our DFT code, 3 runs (143 atoms): 30 to 36 s each on one H100.", "HSE06 in our DFT code: both charges' relaxations, the points of both curves, and the searches for lower electronic states (143 atoms): 231 s on one H100.", "HSE06 relaxation of the perfect supercell, and band edges in the primitive cell, in our DFT code (144 atoms): 19 s on one H200.", "HSE06 electron–phonon couplings with the band edges in our DFT code (143 atoms): 160 s on one H100.", "DD-r²SCAN in our DFT code: both charges' relaxations, the points of both curves, and the searches for lower electronic states (143 atoms): 278 s on one H100.", "DD-r²SCAN relaxation of the perfect supercell, and band edges in the primitive cell, in our DFT code (144 atoms): 17 s on one H200.", "HISS in our DFT code: both charges' relaxations, the points of both curves, and the searches for lower electronic states (143 atoms): 295 s on one H100.", "HISS relaxation of the perfect supercell, and band edges in the primitive cell, in our DFT code (144 atoms): 49 s on one H200.", "r²SCAN in our DFT code: both charges' relaxations, the points of both curves, and the searches for lower electronic states (143 atoms): 1,655 s on 32 vCPUs (AMD EPYC 9755).", "r²SCAN relaxation of the perfect supercell, and band edges in the primitive cell, in our DFT code (144 atoms): 20 s on 32 vCPUs (AMD EPYC)."]}